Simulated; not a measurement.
{"formula": "LiHfAl6", "space_group": "P4/mmm", "property": "optical response and colour of a metal", "method": {"name": "r²SCAN", "program": "dft", "known_error": "In our tests on 21 metals, its reflectance near 633 nm missed the measured one by 4 percentage points in the median, but by 19 to 28 in copper, TiN and AuAl₂, and in an earlier test by 38 in VN."}, "notes": ["The spectrum is that of independent particles, without local fields or spin–orbit coupling. The free electrons' damping isn't calculated, but taken as 0.1 eV. The transitions between bands are smeared by 0.1 eV, and their lifetimes, which would smooth peaks and dips, are left out.", "A reflectance is a flat surface's at normal incidence, and the colour is that of its mirror reflection in daylight. They and ε are means over polarisations. The film is free-standing and has that mean ε, and the sunlight is AM1.5G. The sphere is far smaller than the wavelength, and a value for a range is a mean over photon energy. The dip is the lowest clear local minimum from 390 to 750 nm, and its place is only rough.", "The lowest plasmon is taken as the first energy at which ε₁ rises through zero with an ε₂ under 2, or under 5 if that zero is sharp. The strongest peak of energy loss can lie far higher. Over 8 eV ε₁ often grazes zero, so the plasmon can be many eV wide, and another zero could have counted. Its energy hasn't been tested against measurement."], "structure": {"cell": {"a": 4.023, "c": 8.091}, "sites": [["Li", "1a", 0, 0, 0], ["Hf", "1b", 0, 0, 0.5], ["Al", "1c", 0.5, 0.5, 0], ["Al", "1d", 0.5, 0.5, 0.5], ["Al", "4i", 0, 0.5, 0.242]], "relaxed_in": "r²SCAN", "starting_structure": "a calculated one from the Alexandria database"}, "values": {"unscreened_plasma_energy_of_free_electrons_eV": 5.98, "least_unscreened_plasma_energy_over_polarisations_eV": 5.79, "polarisation_of_plasmon_and_onset": "none, as they are those of the mean ε", "lowest_plasmon_eV": 15.94, "interband_onset_eV": null, "reflectance_percent": {"450 nm": 69, "550 nm": 64, "633 nm": 59, "650 nm": 59}, "permittivity_at_633_nm": {"ε1": 5.1, "ε2": 33}, "dip_in_reflectance": {"wavelength_nm": 650, "reflectance_percent": 59}, "interband_ε2": {"0.5 eV": 29, "0.75 eV": 31, "1 eV": 32, "1.25 eV": 33, "1.5 eV": 34, "2 eV": 34, "3 eV": 22, "5 eV": 6.5}, "colour_CIELAB": {"L*": 84, "a*": -2, "b*": -4, "C*": 5}, "sunlight_absorbed_by_an_opaque_piece_percent": 35, "daylight_through_a_10_nm_film_percent": 11, "width_of_hyperbolic_range_eV": 0.0, "absorption_of_a_small_sphere_in_water_um2_per_um3": {"400 to 700 nm": 8.0, "700 to 1350 nm": 4.2}, "mean_interband_ε2_from_800_to_2500_nm": 32}, "ground_state": {"method": "r²SCAN", "program": "dft", "energy_above_hull_meV_per_atom": 13, "magnetic_order": "none"}, "notes_on_the_results": {"notes": ["The free electrons' plasma energy is 5.98 eV (5.8 across c and 6.3 along c). The mean ε₁ first rises through zero at 1.20 eV, but with an ε₂ of 34 that is too damped to count as a plasmon. The lowest zero that is sharp, or has little loss, is the plasmon at 15.94 eV.", "Up to 8 eV, the mean ε₂ of the transitions between bands has a local peak of 38 at 2.2 eV. It is already over 1 at 0.3 eV, the lowest energy that is looked at, so no onset is given. A clear window, in which it stays under 1 just above the plasmon, is looked for only where the plasmon lies under 5 eV.", "At 633 nm, depending on the polarisation, it reflects 56% across c and 64% along c, a contrast of 8 points.", "The absorption of a small sphere of it in water has no strong, clear peak between 0.5 and 5 eV, but rises to 49 μm² per μm³ by 5 eV. The sphere's plasmon needs ε₁ near −3.5 and a small ε₂.", "From 2.08 eV to 2.50 eV, ε₁ is negative for one polarisation and positive for another, and that is the widest of several such stretches. But to count as hyperbolic it has to be larger in size than ε₂ in both, and no such range is 0.05 eV wide. Within that stretch it comes nearest at 2.16 eV, where ε is 5.3 + 30i across c and −9.5 + 54i along c."]}, "run_times": {"this_property": ["r²SCAN single point with independent-particle optics (8 atoms, 486 k-points, 71 bands, k·p interpolation between the k-points): 35 s on 4 vCPUs (Intel Xeon)."]}}